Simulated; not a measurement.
{"formula": "MgZrN2", "space_group": "I4_1/amd", "property": "infrared spectrum", "method": {"name": "r²SCAN, from the harmonic vibrations at Γ and the Born charges", "program": "dft", "known_error": "In our tests of r²SCAN on 200 measured infrared and Raman lines of 41 crystals, half of the frequencies were within 1.6% and nine in ten within 7%, soft ones worst, but no intensity was compared with a measurement."}, "notes": ["The lines are at their harmonic, transverse frequencies. Stability away from Γ wasn't calculated. Only some are described one by one, mostly the strongest. Intensities are areas, averaged over directions and for a mole of the formula as it's written. A relative one has the largest as 100, and is null where symmetry forbids the line. Brackets give the direction of the field that is absorbed. Only the main shares of the kinetic energy are given. A line with no motion named may still stretch bonds."], "structure": {"origin_choice": 2, "cell": {"a": 4.457, "c": 9.209}, "sites": [["Mg", "4a", 0, 0.75, 0.125], ["Zr", "4b", 0, 0.25, 0.375], ["N", "8e", 0, 0.25, 0.1347]], "relaxed_in": "r²SCAN", "starting_structure": "a calculated one from the Materials Project"}, "values": {"infrared_active_lines": 5, "strongest_line_cm-1": 221, "its_intensity_km_per_mol": 3244, "total_intensity_km_per_mol": 8410, "highest_polar_longitudinal_frequency_cm-1": 717, "lines": [{"frequency_cm-1": 175, "symmetry": "Eg", "relative_intensity": null, "raman_active": true, "kinetic_energy": "Zr 98%"}, {"frequency_cm-1": 205, "symmetry": "A2u (∥ c)", "relative_intensity": 19, "raman_active": false, "kinetic_energy": "Mg 79%", "motion": "stretches Mg–N"}, {"frequency_cm-1": 221, "symmetry": "Eu (⊥ c)", "relative_intensity": 100, "raman_active": false, "kinetic_energy": "N 48%, Zr 35%, Mg 17%", "motion": "stretches Zr–N"}, {"frequency_cm-1": 324, "symmetry": "A2u (∥ c)", "relative_intensity": 53, "raman_active": false, "kinetic_energy": "N 66%, Zr 30%", "motion": "stretches Zr–N"}, {"frequency_cm-1": 359, "symmetry": "Eu (⊥ c)", "relative_intensity": 72, "raman_active": false, "kinetic_energy": "Mg 66%, N 33%", "motion": "stretches Mg–N"}, {"frequency_cm-1": 512, "symmetry": "Eu (⊥ c)", "relative_intensity": 15, "raman_active": false, "kinetic_energy": "N 100%", "motion": "stretches Zr–N and Mg–N"}, {"frequency_cm-1": 557, "symmetry": "B1g", "relative_intensity": null, "raman_active": true, "kinetic_energy": "N 94%", "motion": "stretches Zr–N"}], "all_absorbing_lines_cm-1": [205, 221, 324, 359, 512], "their_relative_intensities": [19, 100, 53, 72, 15]}, "ground_state": {"method": "r²SCAN", "program": "dft", "energy_above_hull_meV_per_atom": 0, "magnetic_order": "none"}, "notes_on_the_results": {"notes": ["By symmetry, the optical modes are A1g + 3B1g + 4Eg, seen in Raman spectra alone; 2A2u + 3Eu, seen in infrared spectra alone; and B2u, seen in neither.", "The Born charges, as means over directions and each element's atoms, are 2.01 for Mg, 5.79 for Zr and −3.90 for N.", "The remaining notes are on the crystal's structure and ground state.", "At its size, the gap in r²SCAN is typically 20 to 40% too narrow, by our tests, and can be under half the real one."]}, "run_times": {"this_property": ["r²SCAN DFPT Γ-point phonons, permittivity and Born charges with their ground state (8 atoms, 245 k-points, 480-point k-mesh for the field's response in a reduced basis): 96 s on 16 vCPUs (AMD EPYC)."]}}